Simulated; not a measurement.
{"formula": "Co25Al4", "space_group": "I-43m", "property": "magnetic moments under pressure", "method": {"name": "r²SCAN, from cells of slightly less and more volume with the shape and atoms relaxed, at 0 K", "program": "dft", "known_error": "In our tests of r²SCAN on three strongly magnetic metals, the net moment's fall with pressure was within 12% of the measured one in two of them, but three times too small in YFe₂, and in 29 crystals whose d ln m/d ln V was 1 or more, another meta-GGA found no magnetic order in half, and typically differed by a factor of two in the rest."}, "notes": ["The remaining notes are on the crystal's structure and ground state.", "r²SCAN puts the magnetic metals Cr, Fe and Co too low in energy beside many of their compounds, so one that has been made can seem unstable, most of all where that element is among its competing phases.", "r²SCAN can give a metal moments that are too large, or that the real one lacks, and can choose the wrong order."], "values": {"log_moment_slope_with_log_volume": 0.69, "hydrostatic_bulk_modulus_GPa": 192}, "structure": {"cell": {"a": 8.654}, "sites": [["Co", "2a", 0, 0, 0], ["Co", "24g", 0.0926, 0.0926, 0.2837], ["Co", "24g", 0.1418, 0.1418, 0.5378], ["Al", "8c", 0.3218, 0.3218, 0.3218]], "relaxed_in": "r²SCAN", "starting_structure": "a calculated one from the Open Quantum Materials Database"}, "ground_state": {"method": "r²SCAN", "program": "dft", "energy_above_hull_meV_per_atom": 79, "magnetic_order": "ferromagnetic"}, "notes_on_the_results": {"notes": ["With 2% less and more volume (steps of 0.02 in ln V), and the shape and atoms relaxed, in the same magnetic order, the pressure changes by +4.05 and −3.65 GPa, which is a bulk modulus of 192 GPa.", "The integral of the spin density's size, which is 1.74 μB per atom, changes by −1.38% when squeezed and by +1.39% when stretched, so d ln m/d ln V is 0.69. The net moment changes by −0.620 and +0.651 μB per formula unit."]}, "run_times": {"this_property": ["r²SCAN relaxation in a fixed cell, 3 runs (29 atoms, 7×7×7 k-mesh, spin-polarised, 3 steps): 91 s to 2.8 min each on 16 vCPUs (Intel Xeon), summing to 6.5 min."]}}